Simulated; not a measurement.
{"material": "amorphous SiO₂/largely crystalline HfO₂ with an oxide layer of 50% Sn and 50% Ti, at 10.9×10¹⁴ cations/cm²", "family": "thinner and thicker dipole layers between amorphous silica and largely crystalline hafnia", "design": {"dopant": "Ti", "codopant": "Sn", "share": 50, "cations": 12}, "added_cations_1e14_per_cm2": {"Sn": 5.44, "Ti": 5.44}, "method": "Learned potentials made this structure. NEP89 quenched the two films, and PET-MAD relaxed them, and then, with every mass set to 25 u, melted the middle of the stack at 5000 K, held it at 3200 K for 4.5 ps, cooled it to 1400 K in 9 ps and then to 100 K, and relaxed it. r²SCAN at 500 eV (PAW, Γ point, dipole correction) then relaxed it for up to 12 steps, towards 0.12 eV/Å. Atoms tagged 0 stayed where the potentials put them, and those tagged 2 moved as one body. The undoped stacks' and crystalline oxides' values were calculated beforehand in the DFT code, with the same PAW files. A threshold shift is the vacuum step of a blank, which is the same stack with a layer of HfO₂, less this stack's. The blank's layer has as many cations as this one. What HSE06 adds to the blank is taken from a blank with eight. No cell was tested for whether bonds still join the silica to the hafnia.", "check_against_measurements": "At this dose the method failed its check. With La, Al and Y, mean shifts from the blank were 0.37 V off, where predicting no shift gives 0.29, though the three came out in the measured order. From the stack with no layer, which wasn't the check's zero, they were 0.20 V off. The measured values were interpolated or scaled from other doses, and the other elements and quantities are unchecked at this one. No measured shift was compared for Sn. Measured with Ti alone, in other stacks: about +0.25 V for 1 nm of its oxide (Maeng et al., Applied Physics Letters 96, 082905, 2010).", "limits": "There is no silicon channel, gate metal or fixed charge, and the layer was put at the interface by hand. The potentials have no explicit long-range electrostatics. PET-MAD's energies favour large dipoles more than r²SCAN's do, so it probably exaggerates differences between layers. The slab's free faces can set its gap. The melt's height is fixed by an assumed volume for each oxide, which the added thickness mostly repeats.", "note": "This is one small glass. Its step scatters from glass to glass by 0.6 to 1.2 V, depending on the layer, so only the mean of many is a prediction. A state's shares are as the DFT code divides it among the atoms, and another division would give other shares.", "zero_of_the_shifts": "The blank only adds HfO₂ to HfO₂, which should shift nothing, yet its vacuum step lies 0.41 ± 0.05 V from that of the stack with no layer, for an unknown cause. So the zero of these shifts is unsure by about that much, and those from the blank were mostly more negative than the measured ones. This layer's mean shift is negative from the blank and positive from the stack with no layer, so the calculation doesn't show which way it moves a threshold.", "threshold_shift_of_all_cells_V": {"mean": -0.137, "standard_error": 0.065, "cells": 120, "mean_from_the_stack_with_no_layer": 0.294}, "r2SCAN": {"vacuum_step_hafnia_less_silica_eV": -1.361, "slab_gap_eV": 1.372, "highest_filled_state_shares": {"Si": 0.0, "O": 0.95, "Hf": 0.01, "Sn": 0.01, "Ti": 0.03}, "lowest_empty_state_shares": {"Si": 0.04, "O": 0.54, "Hf": 0.0, "Sn": 0.42, "Ti": 0.0}, "threshold_shift_V": -0.867, "largest_force_left_eV_per_angstrom": 1.008, "dopants": {"Sn": {"effective_coordination_number": 5.18, "oxygen_bond_angstrom": 2.045, "share_of_its_oxygens_on_Si": 0.24, "share_of_its_oxygens_on_Hf": 0.48}, "Ti": {"effective_coordination_number": 4.61, "oxygen_bond_angstrom": 1.895, "share_of_its_oxygens_on_Si": 0.22, "share_of_its_oxygens_on_Hf": 0.3}}, "Si_O_Si_bridges": 40, "oxygens_on_one_Si": 16, "O_O_bonds": 0}, "structure_from_the_learned_potentials": {"cell_angstrom": [10.5, 10.5, 31.0], "elements": "Si O O O O O O Si O Si O O Si O Si Si O O O O O O O Si O Si Si Si O Si O O Si O Si O O O Si Si O O O O O O Si Si O O O O O O Si Si O O O O O Si Si O O O O Si O Si O Si O Hf Hf O Hf Hf Hf O O Hf Hf O O Hf Hf O Hf O O O O O O O Hf O Hf Hf O O O Hf O O O O O O Hf O O Hf O O O Hf O O O Hf O O O Hf O Hf O O O O O O O Hf Hf O Hf Hf O O O O Sn Ti Ti O O O O O O Sn Sn O O Ti O Sn Sn O O O O O Ti O Sn O O O O O O O Ti O Ti O", "tags": "000101010101000101100110101010011100000101101001111000110010110010111110122221212221221211212122211112212211221111111222222112211121212112212111111111111111111111111111111111111111", "positions_angstrom": [[4.192, 7.309, 6.588], [10.113, 2.678, 7.264], [5.676, 0.878, 5.466], [2.869, 0.504, 17.144], [7.445, 2.252, 6.972], [3.588, 5.493, 12.453], [2.158, 2.069, 6.743], [6.539, 9.174, 11.544], [2.629, 6.923, 6.361], [9.442, 3.947, 15.019], [1.363, 6.406, 8.689], [10.057, 7.421, 10.555], [7.486, 5.762, 8.922], [6.693, 7.176, 8.809], [5.198, 10.013, 6.285], [8.59, 0.238, 10.124], [8.448, 8.192, 6.722], [7.68, 5.125, 10.343], [5.648, 4.048, 11.901], [10.499, 6.681, 6.321], [5.989, 3.708, 5.598], [3.528, 3.433, 10.608], [10.491, 0.308, 16.028], [3.377, 1.341, 7.538], [5.915, 9.399, 13.009], [1.363, 6.176, 7.061], [2.649, 9.593, 13.564], [5.959, 2.256, 6.348], [7.72, 8.077, 11.579], [1.162, 3.162, 7.424], [6.44, 9.789, 7.306], [9.065, 6.042, 12.561], [0.822, 6.434, 10.266], [10.021, 0.115, 10.824], [8.837, 1.728, 7.569], [5.156, 6.067, 6.229], [8.263, 9.516, 9.125], [6.666, 4.734, 7.968], [5.213, 7.354, 9.426], [9.817, 4.643, 12.194], [4.788, 8.552, 5.682], [10.402, 0.809, 13.314], [4.734, 5.919, 10.123], [4.737, 2.256, 7.448], [7.268, 0.146, 11.102], [1.644, 3.34, 8.98], [6.424, 5.077, 6.374], [0.667, 0.579, 11.916], [2.604, 2.135, 20.001], [2.059, 7.018, 11.127], [10.309, 4.091, 13.67], [8.926, 6.031, 8.239], [8.643, 1.626, 9.176], [3.774, 10.405, 6.954], [6.188, 5.803, 18.462], [4.336, 4.738, 11.231], [4.245, 7.67, 8.186], [7.83, 5.786, 5.874], [5.397, 8.588, 10.5], [1.404, 4.589, 6.738], [3.348, 8.144, 13.148], [9.207, 7.562, 11.966], [8.938, 6.659, 6.728], [8.978, 0.225, 6.956], [3.474, 0.383, 14.056], [2.813, 1.052, 9.036], [0.392, 4.995, 10.997], [2.402, 2.38, 10.036], [1.459, 1.842, 11.225], [2.602, 6.784, 12.652], [8.915, 3.321, 11.845], [8.029, 9.513, 7.514], [9.437, 4.719, 19.793], [9.612, 1.505, 25.107], [4.364, 9.339, 24.006], [0.865, 7.9, 25.531], [6.113, 1.504, 25.108], [4.365, 3.121, 20.206], [9.612, 6.755, 25.106], [8.099, 3.3, 18.03], [2.614, 8.222, 23.714], [7.862, 9.342, 24.009], [2.613, 6.752, 25.103], [2.694, 9.705, 19.992], [0.86, 5.459, 25.473], [0.863, 4.088, 24.005], [9.622, 5.924, 21.391], [7.858, 5.461, 25.48], [9.838, 4.545, 17.781], [0.8, 9.639, 21.811], [7.864, 2.654, 25.533], [9.514, 9.874, 19.812], [6.113, 2.974, 23.718], [5.219, 2.264, 17.023], [7.864, 7.903, 25.534], [4.362, 7.9, 25.532], [7.861, 4.091, 24.008], [0.9, 1.635, 21.717], [0.863, 8.518, 20.006], [6.107, 0.539, 21.409], [3.922, 8.082, 18.148], [2.613, 2.972, 23.713], [4.361, 2.651, 25.532], [2.957, 6.206, 18.026], [7.858, 0.212, 25.482], [9.601, 0.252, 23.522], [0.885, 6.917, 21.72], [6.075, 9.622, 19.931], [0.865, 2.65, 25.531], [2.608, 0.248, 23.521], [2.627, 0.563, 21.446], [9.663, 7.354, 19.941], [4.383, 9.641, 21.904], [6.124, 5.818, 21.459], [4.374, 1.663, 21.678], [3.12, 4.746, 19.671], [6.084, 2.065, 19.895], [0.863, 9.338, 24.005], [9.612, 8.226, 23.718], [6.108, 0.251, 23.522], [0.86, 0.209, 25.475], [4.363, 4.089, 24.005], [2.609, 5.497, 23.52], [7.893, 9.619, 21.829], [6.139, 7.087, 19.548], [6.113, 6.752, 25.107], [6.107, 5.5, 23.52], [7.907, 8.484, 20.025], [2.386, 7.118, 19.78], [7.789, 6.961, 21.534], [4.363, 0.209, 25.477], [1.404, 6.35, 13.67], [6.114, 8.225, 23.718], [7.771, 4.389, 21.828], [9.6, 5.501, 23.521], [7.847, 3.138, 20.117], [9.607, 0.587, 21.454], [9.612, 2.976, 23.718], [2.613, 1.502, 25.105], [4.344, 8.489, 20.091], [4.362, 5.458, 25.476], [2.682, 7.106, 16.174], [0.966, 4.333, 21.642], [7.815, 1.639, 21.638], [2.57, 5.792, 21.401], [6.215, 9.705, 14.787], [8.174, 7.428, 16.527], [6.853, 8.011, 15.588], [4.473, 4.331, 21.856], [4.838, 5.551, 17.665], [10.32, 3.204, 16.197], [2.756, 2.515, 15.75], [6.195, 4.636, 19.699], [2.783, 9.078, 16.732], [0.796, 6.846, 15.484], [8.31, 8.571, 17.958], [1.792, 9.948, 12.208], [9.846, 9.879, 14.404], [0.353, 0.97, 18.402], [7.143, 2.136, 16.529], [7.194, 3.3, 10.938], [7.986, 3.266, 15.061], [8.17, 0.66, 17.387], [9.652, 2.235, 20.198], [1.676, 9.14, 14.862], [0.914, 3.449, 18.445], [9.701, 10.262, 17.679], [8.134, 10.072, 14.646], [1.259, 1.818, 16.832], [1.002, 8.82, 17.973], [4.64, 9.664, 15.92], [6.078, 1.044, 15.067], [4.354, 6.914, 21.475], [9.764, 8.097, 15.706], [9.429, 5.473, 15.758], [7.584, 5.939, 17.663], [4.135, 1.224, 15.783], [9.875, 8.55, 13.035], [0.869, 2.963, 20.252], [0.903, 5.865, 17.382]]}, "structure_after_r2SCAN": {"cell_angstrom": [10.5, 10.5, 31.0], "elements": "Si O O O O O O Si O Si O O Si O Si Si O O O O O O O Si O Si Si Si O Si O O Si O Si O O O Si Si O O O O O O Si Si O O O O O O Si Si O O O O O Si Si O O O O Si O Si O Si O Hf Hf O Hf Hf Hf O O Hf Hf O O Hf Hf O Hf O O O O O O O Hf O Hf Hf O O O Hf O O O O O O Hf O O Hf O O O Hf O O O Hf O O O Hf O Hf O O O O O O O Hf Hf O Hf Hf O O O O Sn Ti Ti O O O O O O Sn Sn O O Ti O Sn Sn O O O O O Ti O Sn O O O O O O O Ti O Ti O", "tags": "000101010101000101100110101010011100000101101001111000110010110010111110122221212221221211212122211112212211221111111222222112211121212112212111111111111111111111111111111111111111", "positions_angstrom": [[4.192, 7.309, 6.588], [10.113, 2.678, 7.264], [5.676, 0.878, 5.466], [3.056, 0.472, 16.872], [7.445, 2.252, 6.972], [3.52, 5.483, 12.398], [2.158, 2.069, 6.743], [6.61, 9.155, 11.474], [2.629, 6.923, 6.361], [9.606, 3.957, 14.84], [1.363, 6.406, 8.689], [10.08, 7.365, 10.503], [7.486, 5.762, 8.922], [6.693, 7.176, 8.809], [5.198, 10.013, 6.285], [8.63, 0.267, 10.081], [8.448, 8.192, 6.722], [7.603, 5.299, 10.425], [5.5, 3.981, 12.102], [10.499, 6.681, 6.321], [5.989, 3.708, 5.598], [3.601, 3.423, 10.535], [10.631, 0.254, 15.808], [3.377, 1.341, 7.538], [5.989, 9.389, 12.947], [1.363, 6.176, 7.061], [2.778, 9.572, 13.449], [5.959, 2.256, 6.348], [7.704, 7.95, 11.55], [1.162, 3.162, 7.424], [6.44, 9.789, 7.306], [9.139, 5.955, 12.495], [0.926, 6.514, 10.231], [10.114, 0.116, 10.708], [8.837, 1.728, 7.569], [5.156, 6.067, 6.229], [8.263, 9.516, 9.125], [6.666, 4.734, 7.968], [5.213, 7.354, 9.426], [10.18, 4.713, 12.2], [4.788, 8.552, 5.682], [10.43, 0.866, 13.18], [4.766, 5.904, 10.138], [4.737, 2.256, 7.448], [7.375, 0.088, 11.131], [1.644, 3.34, 8.98], [6.424, 5.077, 6.374], [0.722, 0.587, 11.808], [2.892, 1.932, 19.57], [2.159, 7.177, 11.024], [10.642, 4.097, 13.596], [8.926, 6.031, 8.239], [8.643, 1.626, 9.176], [3.774, 10.405, 6.954], [6.488, 5.653, 18.16], [4.286, 4.748, 11.191], [4.245, 7.67, 8.186], [7.83, 5.786, 5.874], [5.415, 8.599, 10.478], [1.404, 4.589, 6.738], [3.494, 8.161, 13.012], [9.217, 7.522, 11.882], [8.938, 6.659, 6.728], [8.978, 0.225, 6.956], [3.639, 0.33, 13.961], [2.813, 1.052, 9.036], [0.674, 5.051, 10.988], [2.437, 2.383, 9.998], [1.528, 1.88, 11.221], [2.653, 6.855, 12.547], [9.162, 3.402, 11.748], [8.029, 9.513, 7.514], [9.702, 4.549, 19.471], [9.935, 1.296, 24.707], [4.687, 9.129, 23.606], [1.188, 7.69, 25.131], [6.436, 1.294, 24.708], [4.683, 2.895, 19.674], [9.935, 6.545, 24.706], [8.316, 3.301, 17.653], [2.937, 8.013, 23.314], [8.185, 9.132, 23.609], [2.936, 6.542, 24.703], [3.011, 9.503, 19.58], [1.183, 5.25, 25.073], [1.186, 3.879, 23.605], [9.931, 5.762, 21.024], [8.181, 5.252, 25.08], [10.114, 4.534, 17.488], [1.11, 9.427, 21.394], [8.187, 2.444, 25.133], [9.793, 9.672, 19.423], [6.436, 2.765, 23.318], [5.37, 2.322, 16.95], [8.187, 7.694, 25.134], [4.685, 7.691, 25.132], [8.184, 3.882, 23.608], [1.216, 1.431, 21.338], [1.2, 8.272, 19.642], [6.424, 0.368, 21.016], [4.363, 7.916, 17.836], [2.936, 2.762, 23.312], [4.684, 2.441, 25.132], [3.334, 6.063, 17.635], [8.181, 0.003, 25.082], [9.924, 0.043, 23.122], [1.232, 6.706, 21.271], [6.397, 9.426, 19.581], [1.188, 2.441, 25.131], [2.931, 0.038, 23.121], [2.943, 0.368, 21.032], [9.978, 7.157, 19.518], [4.685, 9.466, 21.518], [6.432, 5.605, 21.099], [4.682, 1.471, 21.201], [3.457, 4.551, 19.209], [6.442, 1.863, 19.498], [1.186, 9.129, 23.605], [9.935, 8.017, 23.318], [6.431, 0.042, 23.122], [1.183, -0.0, 25.075], [4.686, 3.88, 23.605], [2.932, 5.288, 23.12], [8.236, 9.427, 21.442], [6.388, 6.896, 19.268], [6.436, 6.542, 24.707], [6.43, 5.291, 23.12], [8.203, 8.291, 19.685], [2.786, 6.921, 19.422], [8.108, 6.774, 21.165], [4.686, -0.0, 25.077], [1.394, 6.523, 13.513], [6.437, 8.015, 23.318], [8.063, 4.197, 21.456], [9.924, 5.292, 23.121], [8.154, 2.962, 19.777], [9.914, 0.395, 21.065], [9.936, 2.766, 23.318], [2.936, 1.293, 24.705], [4.675, 8.274, 19.806], [4.686, 5.249, 25.076], [3.134, 7.069, 15.825], [1.296, 4.132, 21.262], [8.129, 1.454, 21.285], [2.935, 5.535, 21.001], [6.429, 9.728, 14.653], [8.376, 7.33, 16.195], [7.043, 7.938, 15.269], [4.746, 4.12, 21.412], [5.212, 5.424, 17.25], [10.419, 3.1, 15.968], [2.898, 2.508, 15.568], [6.49, 4.451, 19.33], [3.211, 9.014, 16.601], [1.174, 7.144, 15.41], [8.521, 8.53, 17.606], [1.854, 9.97, 12.164], [9.949, 9.902, 14.219], [0.616, 0.738, 18.143], [7.263, 2.199, 16.28], [7.372, 4.0, 11.868], [8.111, 3.304, 14.63], [8.289, 0.69, 17.197], [9.942, 2.067, 19.844], [1.871, 9.085, 14.77], [1.149, 3.313, 18.108], [9.738, 10.192, 17.403], [8.274, 10.152, 14.58], [1.399, 1.739, 16.618], [1.429, 8.446, 17.542], [4.963, 9.732, 15.838], [6.201, 1.166, 14.838], [4.661, 6.706, 21.18], [9.926, 8.101, 15.454], [9.497, 5.427, 15.599], [7.904, 5.916, 17.455], [4.283, 1.285, 15.597], [9.897, 8.564, 12.87], [1.174, 2.752, 19.906], [1.256, 5.726, 16.969]]}, "run_times": ["melt and quench of 2 cells with the learned potential PET-MAD, 64 runs (180 atoms): 2,502 to 6,397 s each on 4 vCPUs (AMD EPYC, Intel Xeon).", "r²SCAN relaxation, 127 runs (180 atoms): 124 to 801 s each on 16 vCPUs (AMD EPYC, Intel Xeon).", "HSE06 single point, 4 runs (180 atoms): 538 to 1,555 s each on 16 vCPUs (AMD EPYC, Intel Xeon)."]}